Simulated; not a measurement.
{"formula": "YCr2SiC", "space_group": "Cmcm", "property": "relaxed structure and formation energy", "method": {"name": "r²SCAN", "program": "dft", "known_error": "On magnetic metals in our tests, it missed measured formation enthalpies by 0.08 eV per atom and volumes by 2% on average. Its competing phases and elements may have used one too. Put on one zero, their energies agreed within 0.13 meV per atom in nine of ten, but about one magnetic run in fifty ended in another state."}, "notes": ["A learned potential took the relaxation's first steps, and DFT finished it. No distortion of lower symmetry was looked for, except any that an order of spins or orbitals brings, so the crystal may be unstable against one.", "The hull is built from a list of measured and predicted phases of these elements, in the same method. Most of those were relaxed by a learned potential and then loosely by DFT, which in a few left the potential's cell as it was.", "In our tests the cohesive energies of 22 transition metals missed by 0.4 eV per atom on average, and a compound carries its elements' errors in proportion.", "The states at the Fermi level are averaged over about 0.1 eV.", "Our list of phases has no other structure of this formula, so none was compared.", "r²SCAN puts the magnetic metals Cr, Fe and Co too low in energy beside many of their compounds, so one that has been made can seem unstable, most of all where that element is among its competing phases. In our tests, the formation energies of CoSb, Co₂P, Zr₂Co, HfCo₂, FeGe, FeSi and Cr₃Si lay about 0.1 to 0.2 eV per atom above measured ones, but those of Pt's alloys with Cr or Fe (CrPt₃, FePt, FePt₃ and Fe₃Pt) lay about as far below.", "r²SCAN can give a metal moments that are too large, or that the real one lacks, and can choose the wrong order."], "structure": {"cell": {"a": 3.842, "b": 10.769, "c": 7.176}, "sites": [["Y", "4c", 0, 0.4602, 0.25], ["Cr", "8f", 0, 0.1687, 0.0642], ["Si", "4c", 0, 0.7369, 0.25], ["C", "4a", 0, 0, 0]], "relaxed_in": "r²SCAN", "before_relaxation": {"source": "a calculated one, made by putting other elements into a structure from the Materials Project or the Crystallography Open Database and relaxing it with the learned potential PET-OMat", "space_group": "Cmcm", "cell": {"a": 3.746, "b": 10.452, "c": 7.157}, "sites": [["Y", "4c", 0, 0.4625, 0.25], ["Cr", "8f", 0, 0.1756, 0.0619], ["Si", "4c", 0, 0.7409, 0.25], ["C", "4a", 0, 0, 0]]}}, "values": {"formation_energy_eV_per_atom": -0.425, "energy_above_hull_meV_per_atom": 1, "cohesive_energy_eV_per_atom": 5.1, "band_gap_eV": 0.0, "states_at_fermi_level_per_eV_per_atom": 0.41, "unenhanced_sommerfeld_coefficient_mJ_per_K2_per_mol_of_atoms": 0.97, "density_g_per_cm3": 5.21, "volume_Å3_per_atom": 14.84, "magnetic_order": "antiferromagnetic", "kind_of_order_is_decided_in_this_method": true, "net_moment_μB_per_formula_unit": 0.0, "dimensions_of_bonding": 3, "is_polar": false, "nearest_neighbours_Å": {"Cr–C": 1.87, "Cr–Si": 2.45, "Y–C": 2.66}, "neighbours": {"Y": "4 C at 2.66 Å, 3 Si (1 at 2.98 and 2 at 3.08 Å), 10 Cr (4 at 3.24, 4 at 3.27 and 2 at 3.41 Å) and 2 Y at 3.69 Å", "Cr": "1 C at 1.87 Å, 3 Si (2 at 2.45 and 1 at 2.47 Å), 3 Cr (1 at 2.67 and 2 at 2.76 Å) and 4 Y (2 at 3.24 and 2 at 3.27 Å)", "Si": "6 Cr (4 at 2.45 and 2 at 2.47 Å) and 3 Y (1 at 2.98 and 2 at 3.08 Å)", "C": "2 Cr at 1.87 Å (180° apart) and 4 Y at 2.66 Å [CCr₂Y₄ octahedron]"}, "shortest_distances_of_other_pairs_Å": {"Si–Si": 3.84}, "lowest_mixture_of_other_formulas": [{"formula": "Y2Cr2Si2C", "space_group": "C2/m", "share_of_atoms": 0.467, "formation_energy_eV_per_atom": -0.595, "structure_is_from": "Alexandria"}, {"formula": "YCr4C4", "space_group": "I4/m", "share_of_atoms": 0.3, "formation_energy_eV_per_atom": -0.18, "structure_is_by_analogy": true}, {"formula": "YCr2Si2", "space_group": "I4/mmm", "share_of_atoms": 0.167, "formation_energy_eV_per_atom": -0.567, "structure_is_from": "the Materials Project"}, {"formula": "Cr", "share_of_atoms": 0.067}], "energy_above_that_mixture_meV_per_atom": 1}, "notes_on_the_results": {"notes": ["Through its 4 C, Y shares edges with 4 Y, and corners with 4 Y (Y–C–Y 180°). That count leaves out Cr and Si.", "The formation energy is relative to hcp Y (ferromagnetic in r²SCAN, unlike the real metal; the moments lower that metal by about 40 meV per Y atom), antiferromagnetic bcc Cr, diamond Si and graphite."]}, "run_times": {"relaxation_and_ground_state": ["The learned potential PET-OMat, first guess at the structure, which DFT may not use (10 atoms): 17 s on 4 vCPUs (Intel Xeon).", "r²SCAN single point, 13 runs (10 atoms): from 11 s (324 k-points, light settings) to 50 s (324 k-points, spin-polarised, light settings) on 4 vCPUs (AMD EPYC), summing to 6.3 min.", "r²SCAN single point, 16 runs (spin-polarised): from 10 s (10 atoms, 288 k-points, light settings) to 35 s (20 atoms, 200 k-points, light settings) on 16 vCPUs (AMD EPYC), summing to 4.8 min.", "r²SCAN relaxation, 7 runs: from 8 s (10 atoms, 300 k-points, 6 steps) to 36 s (10 atoms, 240 k-points, spin-polarised, 11 steps) on 16 vCPUs (AMD EPYC), summing to 2.8 min.", "r²SCAN single point, 2 runs (spin-polarised, light settings): 1.8 min (10 atoms, 324 k-points) and 3.8 min (20 atoms, 144 k-points) on 16 vCPUs (AMD EPYC).", "r²SCAN single point with band energies (20 atoms, 300 k-points, bands at 165 k-points, spin-polarised): 70 s on 16 vCPUs (AMD EPYC).", "Together these used 4.3 vCPU-hours."]}}